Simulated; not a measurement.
{"formula": "InP", "space_group": "F-43m", "property": "the gap in a hybrid whose exact exchange follows the crystal's screening at every distance", "method": {"name": "a range-separated dielectric-dependent hybrid, starting from the crystal as relaxed in r²SCAN+rVV10", "program": "dft", "run_in": "DD-RSH-CAM with spin–orbit coupling", "in_general": "DD-RSH-CAM (Chen et al., 2018, Phys. Rev. Materials 2, 073803) has full exact exchange at short range, and at long range a share 1/ε∞, by r²SCAN. Elements beyond Ni bring spin–orbit coupling, except beside some lanthanides. Zero-point motion is omitted. On 37 semiconductors without O or Cu, at measured cells, its mean error was 0.16 eV, and plain HSE06's 0.22. Many oxides' gaps are 0.5 to 1 eV too wide. The DFT code gives the permittivity, the screening and the levels. Our own scripts fit the range, and find the band edges, taking levels between the k-mesh's points from a like hybrid of shorter range."}, "notes": ["The share at long range is the inverse of the electronic permittivity, which by perturbation theory in r²SCAN is 9.62."], "values": {"band_gap_by_DD-RSH-CAM_in_eV": 1.42, "excess_of_the_least_direct_gap_over_the_band_gap_by_DD-RSH-CAM_in_eV": 0, "electronic_permittivity_by_r²SCAN": 9.62, "inverse_range_of_the_screening_in_Å⁻¹": 1.19}, "structure": {"cell": {"a": 5.886}, "sites": [["In", "4a", 0, 0, 0], ["P", "4c", 0.25, 0.25, 0.25]], "relaxed_in": "r²SCAN+rVV10", "starting_structure": "a measured one from the Crystallography Open Database"}, "notes_on_the_results": {"notes": ["The DFT code calculated the crystal as relaxed in r²SCAN+rVV10, with no atom moved, and made its orbitals self-consistent in the dielectric-dependent hybrid DD-RSH-CAM. Here its share of exact exchange falls from 100% at short range to 10.4% at long range, and the rest is PBE's. The share is half way down when two electrons are 0.40 Å apart.", "The inverse range, μ = 1.19 Å⁻¹, is fitted to the screening, as calculated at 180 wavevectors in the random-phase approximation on r²SCAN's bands.", "Band gap in DD-RSH-CAM, with spin–orbit coupling: 1.42 eV, direct, at Γ. Without the coupling the band gap is 1.46 eV."]}, "run_times": {"this_calculation": ["r²SCAN DFPT permittivity and Born charges with their ground state (2 atoms, 432 k-points, 1,536-point non-uniform k-mesh for the field's response in a reduced basis): 64 s on 4 vCPUs (Intel Xeon).", "RPA@r²SCAN dielectric matrix at one q-point with its ground state (2 atoms, 2×2×2 k-mesh, 458 empty bands, 150 eV screening cutoff): 2 s on 4 vCPUs (Intel Xeon).", "DD-RSH-CAM single point (2 atoms, 7×7×7 k-mesh): 7 s on 16 vCPUs (Intel Xeon).", "DD-RSH-CAM's screened stand-in single point with band energies (2 atoms, 7×7×7 k-mesh, bands at 2 k-points): 8 s on 16 vCPUs (Intel Xeon).", "r²SCAN+SOC single point with band energies (2 atoms, 5×5×5 k-mesh, with a search for the band edges over many further k-points): 5 s on 4 vCPUs (Intel Xeon).", "DD-RSH-CAM+SOC single point (2 atoms, 7×7×7 k-mesh): 20 s on 16 vCPUs (Intel Xeon).", "Together these used 14 vCPU-minutes."]}}